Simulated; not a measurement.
{"formula": "Mg3V2O8", "space_group": "R-3m", "property": "thermal expansion", "method": {"name": "the quasi-harmonic approximation to first order (Grüneisen's relation), by finite displacements in r²SCAN", "program": "The DFT code for the forces and stresses, with our own scripts for the phonons and their sums", "known_error": "In our test of r²SCAN on 31 insulators without moments, mostly simple and all bonded in three dimensions, the mean coefficient near 300 K was typically 9% from the measured one, and nine in ten were within 20%, while the seven whose axes were compared, all uniaxial, were typically 1 × 10⁻⁶/K off along an axis and 4 at worst, which a crystal that expands more may exceed."}, "notes": ["The phonons are frozen waves at 2 special wavevectors, in supercells of up to 52 atoms, with the crystal pulled and pushed by up to 0.8%.", "The modes and the stiffness are kept as at 0 K, so above 300 K a real crystal's coefficient usually rises further than these do.", "The full quasi-harmonic approximation, which lets the crystal soften as it swells and here, as a simplification, takes each frequency as a straight line in the strain, tends to overshoot in insulators.", "The listed modes are at the volume of 0 K, and their Grüneisen parameters are for pressure from all sides. A single mode's is less sure than a group's, above all at a low frequency.", "Left out are defects, melting and other changes of phase, and any anharmonicity beyond the modes' shift with strain.", "A mean coefficient is over the directions, and at one temperature unless a range is named. The bulk moduli are Reuss's bound. Those at 0 and 300 K are the static lattice's at those temperatures' volumes, so they have only the softening that comes from swelling. The modes are grouped by frequency, and their Grüneisen parameters are weighted by heat capacity. Those, the thermal pressures and any compliances are at the volume of 0 K with zero-point motion, and the mean coefficient is the thermal pressure over three times the modulus there.", "Wavevectors q are in the reciprocal axes of the conventional cell.", "The remaining notes are on the crystal's structure and ground state.", "In our tests on thirteen oxides of pentavalent V, the gap in r²SCAN was from 13% narrower than the measured one to 30% wider, and more often wider."], "caution": "The crystal's structure or ground state is in some doubt; see the notes after the results.", "values": {"mean_linear_expansion_at_300_K_1e-6_per_K": 8.8, "expansion_by_axis_at_300_K_1e-6_per_K": {"a": 12.4, "b": 12.4, "c": 1.7}, "thermal_pressure_by_axis_at_300_K_MPa_per_K": {"a": 3.5, "b": 3.5, "c": 2.4}, "compliances_at_0_K_per_TPa": {"S11 + S12": 4.64, "S13": -1.58, "S33": 5.32}, "mean_linear_expansion_by_temperature_1e-6_per_K": {"100 K": 2.9, "200 K": 6.9, "300 K": 8.8, "400 K": 9.8, "500 K": 10.4, "700 K": 10.9, "1000 K": 11.2, "1300 K": 11.4}, "mean_linear_expansion_from_300_to_1000_K_1e-6_per_K": 10.6, "fully_quasi_harmonic_expansion_at_300_K_1e-6_per_K": 9.1, "mean_gruneisen_parameter_at_300_K": 1.18, "mean_frequency_by_third_of_the_modes_cm-1": {"lowest": 203, "middle": 358, "highest": 689}, "gruneisen_parameter_by_third_of_the_modes": {"lowest": 1.2, "middle": 1.3, "highest": 1.0}, "part_of_mean_expansion_by_third_of_the_modes_1e-6_per_K": {"lowest": 3.8, "middle": 3.5, "highest": 1.5}, "thermal_pressure_at_300_K_MPa_per_K": 3.2, "zero_point_swelling_percent_of_volume": 0.93, "volume_at_300_K_Å3_per_atom": 11.09, "density_at_300_K_g_per_cm3": 3.49, "static_bulk_modulus_GPa": 125, "bulk_modulus_at_0_K_GPa": 121, "bulk_modulus_at_300_K_GPa": 119, "heat_capacity_at_constant_pressure_at_300_K_J_per_K_mol_atoms": 18.1, "specific_heat_at_300_K_J_per_g_K": 0.776, "calculated_wavevectors": [{"at": "q = (0, 1/2, 1/4)", "percent_of_zone": 75.0, "modes_as_cm-1_and_gruneisen_parameter": [[128, 1.0], [141, 0.9], [159, 0.5], [160, 0.3], [178, 1.42], [184, 1.39], [211, 1.35], [217, 1.65], [239, 1.18], [258, 2.01], [262, 0.96], [269, 1.94], [286, 1.02], [291, 1.47], [306, 2.39], [312, 1.49], [325, 2.26], [327, 0.36], [345, 1.04], [346, 1.13], [351, 1.15], [396, 1.07], [407, 1.36], [409, 1.34], [421, 0.89], [423, 0.47], [434, 0.7], [455, 0.93], [484, 1.46], [489, 1.44], [504, 1.27], [688, 1.35], [725, 1.19], [802, 0.55], [842, 0.58], [844, 0.51], [864, 0.49], [874, 0.53], [928, 0.53]]}, {"at": "q = (0, 0, 3/4)", "percent_of_zone": 25.0, "modes_as_cm-1_and_gruneisen_parameter": [[76, 0.7], [76, 0.7], [141, 1.0], [159, 1.6], [159, 1.6], [179, 1.28], [208, 1.55], [208, 1.55], [239, 1.08], [243, 0.77], [243, 0.77], [261, 2.36], [288, 0.99], [288, 0.99], [315, 0.33], [322, 1.21], [322, 1.21], [338, 2.15], [338, 2.15], [339, 2.76], [365, 0.87], [365, 0.87], [391, 0.72], [416, 1.17], [416, 1.17], [455, 0.88], [480, 1.1], [480, 1.1], [491, 1.22], [491, 1.22], [500, 0.95], [701, 1.33], [791, 1.1], [810, 0.57], [810, 0.57], [834, 0.5], [834, 0.5], [877, 0.51], [911, 0.57]]}]}, "measured": ["Measured on Mg3V2O8 (orthorhombic, Cmce): density 3.473 g/cm³ (calculated crystallographic density)."], "structure": {"cell": {"a": 5.992, "c": 13.728}, "sites": [["Mg", "9d", 0.5, 0, 0.5], ["V", "6c", 0, 0, 0.3759], ["O", "6c", 0, 0, 0.2445], ["O", "18h", 0.154, 0.846, 0.5824]], "relaxed_in": "r²SCAN", "starting_structure": "a calculated one from the Materials Project"}, "ground_state": {"method": "r²SCAN", "program": "dft", "energy_above_hull_meV_per_atom": 19, "magnetic_order": "none"}, "notes_on_the_results": {"notes": ["As a check, a set that samples the zone more coarsely (one special wavevector, in a supercell of 26 atoms) gives a mean coefficient of 8.8 × 10⁻⁶/K and a mean Grüneisen parameter of 1.18, both at 300 K. Along an axis the two sets' coefficients differ by up to 0.4 × 10⁻⁶/K. Both sets were chosen by the learned potentials PET-OMAD and PET-MAD, which give 7.4 and 10.1 × 10⁻⁶/K for the mean coefficient at 300 K, on structures that the potentials relaxed and DFT didn't.", "In the coarser set of wavevectors, the Grüneisen parameters of the groups of modes differ by up to 0.03, and their mean frequencies by up to 3%.", "No mode at these wavevectors has a negative Grüneisen parameter.", "In DFT the crystal has no imaginary mode at the wavevectors that were calculated for these numbers, near the volume that zero-point motion gives it. It is stable throughout the zone in the learned potentials PET-OMAD, PET-MAD and PET-OMat, on structures that the potentials relaxed and DFT didn't.", "A separate calculation of its harmonic spectrum, by frozen waves, found no imaginary mode at its own wavevectors.", "The remaining notes are on the crystal's structure and ground state.", "The crystal lies 19 meV per atom above another structure of this formula, one from the Materials Project in space group Cmce."]}, "run_times": {"this_property": ["The learned potential PET-OMAD, relaxation, and quasi-harmonic phonons in supercells (13-atom unit cell): 81 s on 4 vCPUs (Intel Xeon).", "The learned potential PET-MAD, relaxation, and quasi-harmonic phonons in supercells (13-atom unit cell): 86 s on 4 vCPUs (Intel Xeon).", "The learned potential PET-OMat, relaxation, and quasi-harmonic phonons in supercells (13-atom unit cell): 83 s on 4 vCPUs (Intel Xeon).", "r²SCAN single point, 66 runs: from 12 s (13 atoms, 196 k-points) to 54 s (26 atoms, 36 k-points) on 4 vCPUs (Intel Xeon), summing to 40 min.", "r²SCAN single point, 68 runs (52 atoms, 16 k-points): 13 to 39 s each on 16 vCPUs (Intel Xeon), summing to 27 min.", "Together these used 10 vCPU-hours."]}}